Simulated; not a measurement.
{"material": "Ca(111) on TaN-ended Ta₂N(−12−11) (ε-Fe₂N structure)", "family": "metal films on conducting carbides and nitrides", "design": {"metal": "Ca(111)", "substrate": "Ta2N(-12-11):TaN"}, "interface": "Ca(111) on TaN-ended Ta₂N(−12−11) (ε-Fe₂N structure)", "metal_structure": "fcc", "model": "A clean film on a clean face, at 0 K. It is strained to a common cell with at least six of its atoms to a layer, and never to a smaller one or a multiple of that, even where the two lattices match, so it usually meets the face at many different sites. The work of adhesion is the work to part them, or twice the metal's surface energy if that is less. The contact angle follows from it by the Young–Dupré equation.", "method": "r²SCAN+rVV10 with PAW at 450 eV, in the DFT code. The learned potential PET-MAD searched for the face's reconstruction and the film's placing, and DFT relaxed the lowest that it found, with the ceramic's lower half held and the film's outer layers rigid. There is no dipole correction. Each material's crystal and surface energy, and an insulator's band edges, were calculated once beforehand, and aren't among this design's timed runs.", "check_against_measurements": {"summary": "The work of adhesion was compared with published wetting, mostly read at second hand (Samsonov 1980, Xiao 1996, Nicholas 1998, Frage 2002, and others). Nearly all is of liquid drops, whose works were divided by 0.78, the median ratio of the liquids' measured tensions to the calculated surface energies. Only six pairs on these crystals were scored, too few for a verdict. Changes between Ag, Cu, Co and Ni on TiN were 0.89 J/m² off, against 1.68 for predicting none. The one change of substrate was 2.7 J/m² off, against a single doubtful angle for Co on ZrN, so the least change is supported only for a change of metal. On TiN and TiC, Ag, Cu, Co and Sn came out 0.5 to 1.2 J/m² too high. Pairs that reacted in the laboratory or were disputed were left out, though some are allowed here, such as Co on TiC. The angle was not scored, and the height is unchecked. Those six are all on the rock salt structure. Two that were found later, Cu on Mo₂C and Ag on Ti₂SnC, were missed by 0.1 and 0.2 J/m². The second was calculated to wet fully, so its value is just twice silver's surface energy. The other structures are unchecked, as are films of Sb, Bi and compounds.", "properties": {"work of adhesion": {"bar": "missed, with an error in a change of 1.30 J/m² where at most 0.45 was allowed, on 4 independent changes where 8 were needed", "least_change_taken_as_resolved": "1.5 J/m²"}}}, "warnings": ["This face's ending names its highest atoms, or an ionic crystal's highest cation, which needn't make up its whole outer plane.", "To fit the cell, the film is strained by over 7% in one direction, far more than a thick film would hold. The work to part is that strained film's, while the metal's surface energy, which sets the contact angle and caps the work of adhesion, is the unstrained one."], "caution": "Some of these results are doubtful; see the notes after them.", "work_of_adhesion_J_per_m2": 1.12, "work_to_part_J_per_m2": 2.08, "work_to_part_before_sides_relax_J_per_m2": 2.29, "work_to_part_by_PET_MAD_J_per_m2": 1.88, "contact_angle_degrees": 0, "metal_surface_energy_J_per_m2": 0.56, "ceramic_surface_energy_mean_of_both_faces_J_per_m2": 2.78, "first_layer_above_highest_ceramic_atom_angstrom": 2.58, "first_layer_to_nearest_ceramic_atom": {"Ca–Ta": {"least_angstrom": 3.14, "mean_angstrom": 3.23}, "Ca–N": {"least_angstrom": 2.48, "mean_angstrom": 3.33}}, "in_the_top_angstrom_of_a_cell_of_the_bare_face": "2 N and 6 Ta", "area_angstrom2": 102.1, "film_principal_strains": [0.0477, -0.086], "angle_as_laid_between_film_shortest_in_plane_bond_and_face_shortest_repeat_degrees": 0.0, "k_mesh": [4, 2, 1], "crystals": ["Ta₂N is indexed in P-31m, with a = 5.279 Å, c = 4.921 Å, as DFT relaxed it. It started from the Materials Project's entry mp-1079438, which PET-MAD relaxed first."], "structure_relaxed_by_PET_MAD": {"cell_angstrom": [[7.217, 0.0, 0.0], [-2.849, 14.149, 0.0], [0.0, 0.0, 31.427]], "elements": ["Ta", "Ta", "Ta", "Ta", "Ta", "Ta", "N", "N", "N", "N", "Ta", "Ta", "Ta", "Ta", "Ta", "Ta", "N", "N", "Ta", "Ta", "Ta", "Ta", "Ta", "Ta", "N", "N", "N", "N", "Ta", "Ta", "Ta", "Ta", "Ta", "Ta", "N", "N", "Ta", "Ta", "Ta", "Ta", "Ta", "Ta", "N", "N", "N", "N", "Ta", "Ta", "Ta", "Ta", "Ta", "Ta", "N", "N", "Ta", "Ta", "Ta", "Ta", "Ta", "Ta", "N", "N", "N", "N", "Ta", "Ta", "Ta", "Ta", "Ta", "Ta", "N", "N", "Ca", "Ca", "Ca", "Ca", "Ca", "Ca", "Ca", "Ca", "Ca", "Ca", "Ca", "Ca", "Ca", "Ca", "Ca", "Ca", "Ca", "Ca", "Ca", "Ca", "Ca", "Ca", "Ca", "Ca", "Ca", "Ca", "Ca", "Ca", "Ca", "Ca", "Ca", "Ca"], "positions_angstrom": [[-0.897, 12.556, 13.534], [0.529, 5.483, 13.532], [4.49, 10.22, 13.561], [5.919, 3.146, 13.559], [2.428, 7.743, 13.548], [3.856, 0.666, 13.553], [4.195, 12.309, 13.574], [5.622, 5.235, 13.571], [0.328, 7.62, 13.559], [1.755, 0.544, 13.563], [0.066, 9.772, 13.26], [1.493, 2.696, 13.263], [2.038, 12.16, 13.27], [3.465, 5.085, 13.269], [5.44, 7.359, 13.248], [6.867, 0.284, 13.251], [3.926, 8.605, 12.308], [5.351, 1.529, 12.31], [2.418, 9.837, 11.328], [3.843, 2.76, 11.329], [4.313, 12.21, 11.306], [5.738, 5.135, 11.304], [0.461, 7.516, 11.302], [1.886, 0.44, 11.304], [0.27, 9.651, 11.167], [1.695, 2.575, 11.169], [2.182, 11.979, 11.173], [3.607, 4.903, 11.172], [2.02, 14.13, 10.935], [3.444, 7.055, 10.935], [-1.873, 9.382, 10.931], [-0.447, 2.306, 10.932], [0.05, 11.781, 10.949], [1.474, 4.706, 10.949], [-1.426, 12.985, 9.971], [-0.001, 5.91, 9.971], [5.746, 7.113, 8.975], [7.17, 0.038, 8.975], [0.46, 9.472, 8.974], [1.884, 2.397, 8.974], [2.39, 11.829, 8.974], [3.814, 4.754, 8.974], [2.184, 13.968, 8.788], [3.608, 6.893, 8.788], [-1.678, 9.251, 8.788], [-0.253, 2.177, 8.788], [-1.838, 11.378, 8.619], [-0.414, 4.303, 8.619], [0.067, 13.706, 8.619], [1.492, 6.631, 8.619], [3.411, 9.024, 8.574], [4.836, 1.95, 8.574], [1.892, 10.266, 7.622], [3.317, 3.191, 7.622], [0.38, 11.506, 6.736], [1.805, 4.431, 6.736], [2.372, 13.814, 6.606], [3.796, 6.739, 6.606], [-1.487, 9.098, 6.606], [-0.062, 2.023, 6.606], [-1.685, 11.241, 6.297], [-0.261, 4.166, 6.297], [0.232, 13.583, 6.298], [1.656, 6.509, 6.298], [1.37, 8.58, 6.499], [2.795, 1.505, 6.499], [3.445, 11.113, 6.504], [4.869, 4.039, 6.504], [-1.95, 13.413, 6.347], [-0.525, 6.339, 6.347], [5.266, 7.505, 5.5], [6.69, 0.43, 5.5], [5.372, 5.126, 16.066], [9.026, 4.648, 16.254], [7.405, 8.08, 16.025], [7.593, 11.719, 16.26], [8.849, 0.998, 16.038], [3.85, 8.478, 16.34], [11.128, 12.202, 16.076], [12.492, 1.408, 16.35], [6.434, 3.117, 19.51], [10.033, 3.009, 19.518], [8.168, 6.62, 19.515], [6.295, 10.079, 19.481], [4.938, 13.683, 19.496], [11.765, 6.566, 19.568], [9.907, 10.176, 19.513], [8.55, 13.661, 19.535], [5.779, 1.062, 22.724], [9.387, 1.062, 22.724], [7.773, 4.599, 22.724], [6.158, 8.136, 22.724], [4.544, 11.674, 22.724], [11.381, 4.599, 22.724], [9.767, 8.136, 22.724], [8.152, 11.674, 22.724], [6.032, 5.778, 25.927], [9.64, 5.778, 25.927], [8.026, 9.316, 25.927], [6.412, 12.853, 25.927], [7.646, 2.241, 25.927], [4.418, 9.316, 25.927], [10.02, 12.853, 25.927], [11.254, 2.241, 25.927]]}, "structure_relaxed_by_DFT": {"cell_angstrom": [[7.217, 0.0, 0.0], [-2.849, 14.149, 0.0], [0.0, 0.0, 31.427]], "elements": ["Ta", "Ta", "Ta", "Ta", "Ta", "Ta", "N", "N", "N", "N", "Ta", "Ta", "Ta", "Ta", "Ta", "Ta", "N", "N", "Ta", "Ta", "Ta", "Ta", "Ta", "Ta", "N", "N", "N", "N", "Ta", "Ta", "Ta", "Ta", "Ta", "Ta", "N", "N", "Ta", "Ta", "Ta", "Ta", "Ta", "Ta", "N", "N", "N", "N", "Ta", "Ta", "Ta", "Ta", "Ta", "Ta", "N", "N", "Ta", "Ta", "Ta", "Ta", "Ta", "Ta", "N", "N", "N", "N", "Ta", "Ta", "Ta", "Ta", "Ta", "Ta", "N", "N", "Ca", "Ca", "Ca", "Ca", "Ca", "Ca", "Ca", "Ca", "Ca", "Ca", "Ca", "Ca", "Ca", "Ca", "Ca", "Ca", "Ca", "Ca", "Ca", "Ca", "Ca", "Ca", "Ca", "Ca", "Ca", "Ca", "Ca", "Ca", "Ca", "Ca", "Ca", "Ca"], "positions_angstrom": [[-0.89, 12.554, 13.508], [0.532, 5.479, 13.504], [4.488, 10.25, 13.506], [5.912, 3.176, 13.502], [2.398, 7.731, 13.498], [3.83, 0.656, 13.499], [4.163, 12.325, 13.562], [5.583, 5.25, 13.556], [0.302, 7.654, 13.545], [1.734, 0.578, 13.555], [0.072, 9.778, 13.223], [1.499, 2.702, 13.228], [2.037, 12.148, 13.237], [3.457, 5.073, 13.233], [5.42, 7.366, 13.278], [6.852, 0.292, 13.283], [3.907, 8.612, 12.319], [5.336, 1.536, 12.318], [2.409, 9.846, 11.297], [3.833, 2.77, 11.296], [4.317, 12.228, 11.293], [5.74, 5.153, 11.291], [0.446, 7.508, 11.29], [1.872, 0.433, 11.293], [0.275, 9.652, 11.149], [1.699, 2.576, 11.152], [2.18, 11.975, 11.156], [3.603, 4.9, 11.154], [2.0, 14.132, 10.944], [3.422, 7.058, 10.942], [-1.879, 9.404, 10.942], [-0.453, 2.328, 10.943], [0.055, 11.776, 10.919], [1.478, 4.7, 10.919], [-1.423, 12.982, 9.966], [0.001, 5.907, 9.965], [5.746, 7.113, 8.975], [7.17, 0.038, 8.975], [0.46, 9.472, 8.974], [1.884, 2.397, 8.974], [2.39, 11.829, 8.974], [3.814, 4.754, 8.974], [2.184, 13.968, 8.788], [3.608, 6.893, 8.788], [-1.678, 9.251, 8.788], [-0.253, 2.177, 8.788], [-1.838, 11.378, 8.619], [-0.414, 4.303, 8.619], [0.067, 13.706, 8.619], [1.492, 6.631, 8.619], [3.411, 9.024, 8.574], [4.836, 1.95, 8.574], [1.892, 10.266, 7.622], [3.317, 3.191, 7.622], [0.38, 11.506, 6.736], [1.805, 4.431, 6.736], [2.372, 13.814, 6.606], [3.796, 6.739, 6.606], [-1.487, 9.098, 6.606], [-0.062, 2.023, 6.606], [-1.685, 11.241, 6.297], [-0.261, 4.166, 6.297], [0.232, 13.583, 6.298], [1.656, 6.509, 6.298], [1.37, 8.58, 6.499], [2.795, 1.505, 6.499], [3.445, 11.113, 6.504], [4.869, 4.039, 6.504], [-1.95, 13.413, 6.347], [-0.525, 6.339, 6.347], [5.266, 7.505, 5.5], [6.69, 0.43, 5.5], [5.444, 5.141, 16.042], [9.095, 4.637, 16.218], [7.378, 8.061, 15.991], [7.672, 11.689, 16.222], [8.872, 0.968, 16.022], [3.808, 8.493, 16.297], [11.218, 12.207, 16.056], [12.505, 1.422, 16.299], [6.467, 3.129, 19.433], [10.064, 3.023, 19.473], [8.187, 6.633, 19.441], [6.284, 10.093, 19.399], [4.921, 13.7, 19.45], [11.782, 6.571, 19.504], [9.897, 10.182, 19.471], [8.534, 13.664, 19.446], [5.783, 1.038, 22.658], [9.391, 1.038, 22.658], [7.777, 4.575, 22.658], [6.162, 8.112, 22.658], [4.548, 11.65, 22.658], [11.385, 4.575, 22.658], [9.771, 8.112, 22.658], [8.157, 11.65, 22.658], [6.036, 5.754, 25.861], [9.644, 5.754, 25.861], [8.03, 9.291, 25.861], [6.416, 12.829, 25.861], [7.65, 2.217, 25.861], [4.422, 9.291, 25.861], [10.024, 12.829, 25.861], [11.259, 2.217, 25.861]]}, "work_of_adhesion_is_capped": "The calculated work to part is larger than the metal's own work of cohesion, so the work of adhesion is the latter. The work to part is the interface's, and a margin of under about 0.1 J/m² doesn't settle which would break first.", "notes_on_the_results": {"warnings": ["The first layer's atoms have moved sideways against one another by 0.9 Å in rms, so that layer has turned or rearranged under the rest of the film, and the results are for that structure. In PET-MAD this placing takes 1.88 J/m² to part, against a median of 1.79 for all 16.", "Relaxed from where they part, the two sides would give 2.14 J/m². The work to part is less, since a side lies lower when it's relaxed as it was first made."]}, "run_times": ["search of a film's placings with PET-MAD (104 atoms): 67 s on 16 vCPUs (AMD EPYC).", "r²SCAN+rVV10 relaxation of a slab, 5 runs (32 to 104 atoms): 21 to 314 s each on 16 vCPUs (AMD EPYC, Intel Xeon)."]}